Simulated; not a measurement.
{"formula": "CaAlF5", "space_group": "C2/c", "property": "relaxed structure and formation energy", "method": {"name": "r²SCAN", "program": "dft", "known_error": "On oxides and halides in our tests, it missed measured formation enthalpies by 0.07 eV per atom and volumes by 1% on average. Its competing phases and elements may have used any of our builds. Put on one zero, their energies agreed within 0.13 meV per atom in nine of ten, but about one magnetic run in fifty ended in another state."}, "notes": ["A learned potential took the relaxation's first steps, and DFT finished it. No distortion of lower symmetry was looked for, except any that an order of spins or orbitals brings, so the crystal may be unstable against one.", "The hull is built from a list of measured and predicted phases of these elements, in the same method. Most of those were relaxed by a learned potential and then loosely by DFT, which in a few left the potential's cell as it was.", "A label such as F1 counts that element's sites, in the structure's order.", "The formation energy is relative to fcc Ca, fcc Al and F₂ molecules.", "The gap of a halide in r²SCAN is typically 25 to 35% too narrow, by our tests."], "caution": "Some of these results are doubtful; see the notes after them.", "values": {"formation_energy_eV_per_atom": -4.025, "energy_above_hull_meV_per_atom": 5, "cohesive_energy_eV_per_atom": 5.46, "band_gap_eV": 8.21, "gap_is_direct": true, "least_direct_gap_eV": 8.21, "density_g_per_cm3": 2.94, "volume_Å3_per_atom": 13.06, "magnetic_order": "none", "dimensions_of_bonding": 3, "is_polar": false, "nearest_neighbours_Å": {"Al–F": 1.76, "Ca–F": 2.21}, "neighbours": {"Ca": "7 F at 2.21 to 2.50 Å [distorted CaF₇ pentagonal bipyramid]", "Al": "6 F (2 at 1.76, 2 at 1.81 and 2 at 1.87 Å) [AlF₆ octahedron, angles 86 to 94°]", "F1": "2 Al at 1.87 Å (157° apart) and 1 Ca at 2.50 Å", "F2": "1 Al at 1.81 Å and 2 Ca at 2.29 and 2.34 Å", "F3": "1 Al at 1.76 Å and 1 Ca at 2.21 Å"}, "shortest_distances_of_other_pairs_Å": {"Ca–Al": 3.41, "Al–Al": 3.66, "Ca–Ca": 3.71}, "lowest_mixture_of_other_formulas": [{"formula": "AlF3", "space_group": "R-3c", "share_of_atoms": 0.571, "formation_energy_eV_per_atom": -3.87, "structure_is_from": "the Materials Project"}, {"formula": "CaF2", "space_group": "Fm-3m", "share_of_atoms": 0.429, "formation_energy_eV_per_atom": -4.245, "structure_is_from": "the Materials Project"}], "energy_above_that_mixture_meV_per_atom": 5}, "measured": ["Measured at an unlisted temperature: a = 8.712 Å, b = 6.317 Å, c = 7.349 Å and β = 115.04° (Acta Crystallographica C, 1991; COD 1000300). The relaxed volume is 0.2% smaller. In the measured cell, the relaxed fractional coordinates put every atom within 0.02 Å of its measured place.", "Measured: volume 13.09 Å³/atom (diffraction)."], "structure": {"cell": {"a": 8.722, "b": 6.311, "c": 7.324, "beta": 114.95}, "sites": [["Ca", "4e", 0, 0.4553, 0.25], ["Al", "4a", 0, 0, 0], ["F", "4e", 0, 0.0598, 0.25], ["F", "8f", 0.0123, 0.2836, 0.9725], ["F", "8f", 0.2219, 0.0188, 0.6139]], "relaxed_in": "r²SCAN", "before_relaxation": {"source": "a measured one from the Crystallography Open Database", "space_group": "C2/c", "cell": {"a": 8.712, "b": 6.317, "c": 7.349, "beta": 115.04}, "sites": [["Ca", "4e", 0, 0.4576, 0.25], ["Al", "4a", 0, 0, 0], ["F", "4e", 0, 0.0578, 0.25], ["F", "8f", 0.0114, 0.2831, 0.9737], ["F", "8f", 0.2211, 0.0178, 0.613]]}}, "notes_on_the_results": {"notes": ["Through its 7 F, Ca shares edges with 2 Ca and 2 Al, and corners with 4 Al. Through its 6 F, Al shares edges with 2 Ca, and corners with 4 Ca and 2 Al (Al–F–Al 157°).", "Another structure of this formula, one from the Materials Project in space group P2_1/c, lies 2 meV per atom above the crystal, which counts as a tie, and has nearly the same volume.", "The relaxed crystal is itself among the listed phases, one from the Materials Project, and the Materials Project or the COD lists a sample in its space group.", "No moments survive from a start with parallel spins.", "The band gap is direct, at Γ."]}, "run_times": {"relaxation_and_ground_state": ["r²SCAN single point (14 atoms, 63 k-points, spin-polarised): 12 s on 4 vCPUs (AMD EPYC).", "r²SCAN single point (14 atoms, 245 k-points): 4 s on 16 vCPUs (AMD EPYC).", "r²SCAN relaxation (14 atoms, 63 k-points, 5 steps): 5 s on 16 vCPUs (AMD EPYC).", "r²SCAN single point with band energies (14 atoms, 60 k-points, bands at 120 k-points): 8 s on 16 vCPUs (AMD EPYC).", "r²SCAN single point with band energies (14 atoms, 60 k-points, bands at 5 k-points): 7 s on 4 vCPUs (AMD EPYC).", "Together these used 5.8 vCPU-minutes."]}}